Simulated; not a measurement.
{"formula": "GdTiO3Cl", "space_group": "C2/m", "property": "refractive index and optical absorption", "method": {"name": "r²SCAN by independent particles, moved to HSE06's gap, without excitons, local fields, phonons or spin–orbit coupling", "program": "dft", "known_error": "We have no test on magnets, and in our tests on 54 other crystals with direct gaps over 1.2 eV, it missed the refractive index measured below the gap by 3% on average."}, "notes": ["In a magnet one shift for all transitions is crude, and those within an ion's own shell, which colour many such crystals, are missing. r²SCAN misplaces the f levels of Gd, so the transitions from or to them are unreliable.", "The onsets share the error of HSE06's gap. In our tests on 35 oxides of early transition metals to which it gave over 4 eV, HSE06's gap was always wider than the measured one, mostly an edge of absorption, by 1.0 eV on average.", "The remaining notes are on the crystal's structure and ground state.", "In a wide-gap oxide of Ti, V, Nb, Ta, Mo or W, the gap in r²SCAN is typically 0 to 15% below the measured edge of absorption, by our tests.", "r²SCAN can choose the wrong magnetic order, or give one to a crystal that really has none."], "caution": "The crystal's structure or ground state is in some doubt; see the notes after the results.", "values": {"refractive_index_at_long_wavelengths": 2.03, "electronic_permittivity": 4.14, "refractive_index_at_589_nm": 2.08, "refractive_index_at_589_nm_by_polarisation": {"at 41° from c": 2.06, "along b": 2.07, "at 25° from a": 2.11}, "birefringence_at_long_wavelengths": 0.048, "birefringence_at_589_nm": 0.054, "abbe_number": 31, "onset_of_direct_absorption_at_1_per_μm_eV": 4.96, "onset_above_band_gap_eV": 0.02, "onset_of_direct_absorption_at_10_per_μm_eV": 5.34, "direct_absorption_at_589_nm_per_μm": 0, "efficiency_of_an_ideal_solar_cell_0.5_μm_thick_by_direct_absorption_percent": 0.0}, "structure": {"cell": {"a": 9.748, "b": 3.916, "c": 10.017, "beta": 106.73}, "sites": [["Gd", "4i", 0.2207, 0, 0.2048], ["Ti", "4i", 0.3799, 0, 0.5671], ["O", "4i", 0.1678, 0, 0.4378], ["O", "4i", 0.35, 0, 0.7428], ["O", "4i", 0.4228, 0, 0.3781], ["Cl", "4i", 0.1121, 0, 0.9033]], "relaxed_in": "r²SCAN", "starting_structure": "a calculated one from the Materials Project"}, "ground_state": {"method": "r²SCAN", "program": "dft", "energy_above_hull_meV_per_atom": 0, "magnetic_order": "antiferromagnetic", "kind_of_order_is_decided_in_this_method": false}, "notes_on_the_results": {"notes": ["Every transition is moved up by 1.24 eV, which makes the least direct gap 4.96 eV, as in HSE06. The band gap in HSE06 is 4.94 eV, and without phonons nothing is absorbed between the two.", "The transition across r²SCAN's least direct gap is weak: its Kane energy 2|p|²/m is 0.24 eV, as a mean over polarisations. The first transition at that point whose mean Kane energy is 1 eV or more lies 1.19 eV higher.", "Some polarisation reaches 1 per μm at 4.96 eV, and at 5.32 eV all of them do, a spread of 0.36 eV. The first polarisation lies along b and the last at 29° from a, 89° apart.", "Up to 12 eV, the mean ε₂, smoothed by 0.1 eV, has peaks of 4.5 at 5.9 eV and 6.0 at 8.9 eV.", "The remaining notes are on the crystal's structure and ground state.", "The magnetic order is undecided, since the lowest states are too close to rank with confidence.", "The gap depends on the order: in r²SCAN and on the same k-points, another state, with a net moment of 7.0 μB per formula unit, has a gap that is 0.07 eV narrower."]}, "run_times": {"this_property": ["HSE06 single point with band energies (24 atoms, 18 k-points, bands at 9 k-points, spin-polarised): 48 s on 16 vCPUs (AMD EPYC).", "r²SCAN single point with independent-particle optics (24 atoms, 120 k-points, 60-point k-mesh for the optics, 255 bands, k·p interpolation between the k-points, spin-polarised): 2.9 min on 16 vCPUs (Intel Xeon).", "r²SCAN single point with independent-particle optics (24 atoms, 120 k-points, 1 k-point for the optics, 111 empty bands, spin-polarised): 60 s on 16 vCPUs (AMD EPYC).", "Together these used 76 vCPU-minutes."]}}